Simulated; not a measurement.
{"fragment": "Si2", "formula": "Si2", "face": "CoAl(110)", "about": "Part of a survey of atoms and small clusters of C, B, Si and P, some with N or O, which a precursor or co-reactant might leave in the thermal atomic layer deposition of CoAl on itself. The slab was cut from the crystal at rev-vdW-DF2's lattice (a = 2.839 Å), and is 6.2 Å thick, with its lowest 50% of atoms held and Al and Co outermost. It's the face that NiAl and RhAl have lowest in rev-vdW-DF2, and its surface energy is 5% above that of CoAl's own lowest, (210), at the middle of the film's range of chemical potentials. In rev-vdW-DF2's tests of this slab with Cl, CO and an adatom, a finer k-mesh than the energies' moved an energy of adsorption by up to 0.02 eV (0.8%), a wider cell (where the site was the same) by 0.006 eV (0.3%), and more held layers by 0.04 eV (1.9%), where the percentages are of those energies' mean size. The clean slab has no moment in rev-vdW-DF2, but r²SCAN+rVV10 has a magnetic state that is 41 meV an atom lower, which isn't used.", "method": "Plane-wave PAW DFT. rev-vdW-DF2 made the structures and vibrations, from starts that learned potentials proposed, and r²SCAN+rVV10, optB88-vdW and RPBE are single points on those structures. optB88-vdW is close kin to rev-vdW-DF2, so their agreement shows little, and RPBE has no dispersion, so it binds large fragments too weakly. A star marks what is adsorbed. Each fragment is alone in its cell on a clean face, where a film that grows is crowded and rough. Energies are electronic, with no zero-point energy unless they say so. The slab is Al32Co32, with its lowest 32 atoms held, in a cell of 0.91 nm² by 20 Å, with a dipole correction. Its k-mesh is 2×2 shifted for structures and 3×3 shifted for energies, which are extrapolated from a Gaussian smearing of 0.2 eV. Each energy had a search for lower electronic states. rev-vdW-DF2's also tested for a magnet, and the other methods have spin only where it found one. Free molecules and solids were relaxed in rev-vdW-DF2 too, in cells and meshes of their own, and each method has one cutoff for them and the slab. Atoms count as bonded within 1.22 times the sum of their covalent radii plus 0.1 Å, and hollows of different stacking aren't told apart. Wavenumbers are with the slab held still, so by the reduced mass the stretch of a bond to one of its atoms is too low, by up to about half where that atom is much the lighter.", "search": "The learned potential PET-MAD relaxed 40 starts, which were made by docking it at random sites. It then tried 16 changes to the lowest. Another learned potential relaxed 48 more starts. DFT relaxed 2 of the proposed structures.", "known_errors": ["Against 9 binding energies of H, O and small molecules on Ru, Rh and Ir, derived from measurements, the mean absolute error was 0.33 eV (29% of the mean size) in rev-vdW-DF2, 0.49 (43%) in r²SCAN+rVV10, 0.33 (29%) in optB88-vdW and 0.29 (25%) in RPBE. In rev-vdW-DF2, all of them were too strong. RPBE's error is mostly that of NH₃ and two alkanes, which it binds too weakly or not at all. In rev-vdW-DF2, 7 differences between them of over 0.2 eV (0.61 on average) were 25% off, and 100% had the right sign. So rev-vdW-DF2 missed our pass mark (0.2 eV and 25%, with differences under 50% off and 85% right in sign). Trends between faces are barely tested. No measured case had a halogen, a precursor or a large ligand, or was on Mo or a compound.", "No measured case had B, Si, P, a bare cluster or a C–C scission, and the error in an energy of formation grows with each atom.", "A random 75 early fragments were searched again, about three times as hard and from another seed. In rev-vdW-DF2 that found a state over 0.1 eV lower (3% of a mean formation energy) in 6 of them, by at most 0.8 eV. The larger ones among them had had about 50 to 65 starts on PET-MAD, where later ones have 112."], "first_starts_that_became_something_else_on_PET-MAD": {"2 Si*": 9}, "formation_energy_eV": {"reaction": "2 SiH4(g) → Si2* + 4 H2(g)", "rev-vdW-DF2": -1.37, "r²SCAN+rVV10": -1.42, "optB88-vdW": -1.08, "RPBE": -0.83, "range": "0.59 eV, 50% of their mean size (0.34 eV without RPBE)", "signs": "agree"}, "formation_energy_per_atom_eV": {"rev-vdW-DF2": -0.68, "r²SCAN+rVV10": -0.71, "optB88-vdW": -0.54, "RPBE": -0.41}, "in_rev-vdW-DF2": {"bonded": "Si to 2 Al and 2 Co (×2)", "bonds_to_the_slab_Å": {"Si1–Co(s)": [2.27, 2.28], "Si1–Al(s)": [2.73, 2.73], "Si2–Co(s)": [2.27, 2.28], "Si2–Al(s)": [2.73, 2.73]}, "own_bonds_Å": {"Si1–Si2": 2.51}, "bader_charge_e": -0.1, "bader_charges_e": {"Si1": -0.05, "Si2": -0.05}, "work_function_eV": {"clean": 5.0, "with_it": 5.04}, "d_band_centre_of_the_bonded_atoms_when_clean_eV": -0.72, "largest_move_of_a_slab_atom_Å": 0.18, "wavenumbers_cm-1": "144 145 171 261 282 302", "poses_and_their_eV_above_it_on_the_structures_mesh": [["Si to 2 Al and 2 Co (×2)", 0.0], ["Si to 2 Al and 1 Co; Si to 2 Al and 2 Co", 0.42]], "structure_Å": "Si1 0.00 0.00 1.68; Si2 1.45 2.05 1.68; Al(s) -1.80 1.09 -0.06; Al(s) 1.63 -1.33 -0.06; Co(s) -0.85 -1.21 -0.05; Co(s) 0.72 1.02 -0.21; Al(s) -0.18 3.38 -0.06; Al(s) 3.25 0.96 -0.06; Co(s) 2.30 3.25 -0.05"}, "run_times": ["a search for a fragment's poses with the learned potential PET-MAD (66 atoms): 104 s on 16 vCPUs (AMD EPYC).", "relaxations with a learned potential, and not DFT (66 atoms): 7 s on one shared H100.", "rev-vdW-DF2 relaxation of a slab, 3 runs (64 to 66 atoms): 17 to 27 s each on 16 vCPUs (AMD EPYC).", "rev-vdW-DF2 single point on a slab, with a search for lower electronic states, 3 runs (64 to 66 atoms): 13 to 233 s each on 16 vCPUs (AMD EPYC).", "r²SCAN+rVV10 single point on a slab, with a search for lower electronic states, 2 runs (64 to 66 atoms): 69 to 79 s each on 16 vCPUs (AMD EPYC).", "optB88-vdW single point on a slab, with a search for lower electronic states, 2 runs (64 to 66 atoms): 20 to 28 s each on 16 vCPUs (AMD EPYC).", "RPBE single point on a slab, with a search for lower electronic states, 2 runs (64 to 66 atoms): 17 to 27 s each on 16 vCPUs (AMD EPYC).", "rev-vdW-DF2 force constants of an adsorbate by finite differences in the DFT code (66 atoms): 74 s on 16 vCPUs (AMD EPYC)."]}